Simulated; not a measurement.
{"formula": "SrZnV(PO4)2", "space_group": "P-1", "property": "band gap", "method": {"name": "HSE06, without phonons or spin–orbit coupling", "program": "dft", "known_error": "In our tests on seven magnetic oxides of Ti or V, HSE06's gap was 0.9 to 2.2 eV wider than the measured one."}, "notes": ["Excitations within a partly filled d shell can absorb light far below this gap.", "Coordinates of k are in the reciprocal axes of the conventional cell.", "The remaining notes are on the crystal's structure and ground state.", "r²SCAN+U can choose the wrong magnetic order, or give one to a crystal that really has none."], "structure": {"cell": {"a": 5.475, "b": 6.855, "c": 9.402, "alpha": 110.79, "beta": 102.19, "gamma": 97.59}, "sites": [["Sr", "2i", 0.2441, 0.2952, 0.0465], ["Zn", "2i", 0.0071, 0.1155, 0.3575], ["V", "2i", 0.3628, 0.6438, 0.4383], ["P", "2i", 0.1588, 0.4813, 0.7023], ["P", "2i", 0.3923, 0.9199, 0.2307], ["O", "2i", 0.0015, 0.2528, 0.5806], ["O", "2i", 0.0437, 0.3768, 0.2998], ["O", "2i", 0.2012, 0.9461, 0.0984], ["O", "2i", 0.2636, 0.4976, 0.8684], ["O", "2i", 0.3276, 0.6944, 0.2279], ["O", "2i", 0.3313, 0.0303, 0.7826], ["O", "2i", 0.363, 0.0821, 0.3899], ["O", "2i", 0.3764, 0.5534, 0.6376]], "relaxed_in": "r²SCAN+U (U = 1 eV on V)", "starting_structure": "a calculated one from the Materials Project"}, "values": {"band_gap_eV": 3.31, "gap_type": "indirect", "valence_top_at": "zone-boundary point k = (0, 0.5, 0)", "conduction_bottom_at": "Γ", "least_direct_gap_eV": 3.35, "least_direct_gap_at": "Γ", "sizes_of_the_largest_moments_within_atomic_spheres_μB": {"V": 2.23}}, "ground_state": {"method": "r²SCAN+U", "program": "dft", "energy_above_hull_meV_per_atom": 25, "band_gap_eV": 2.31, "magnetic_order": "antiferromagnetic"}, "run_times": {"this_property": ["HSE06 single point with band energies (26 atoms, 36 k-points, bands at 7 k-points, spin-polarised): 3.2 min on 16 vCPUs (AMD EPYC)."]}}